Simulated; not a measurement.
{"what": "The passage of one Cu atom through monolayer h-BN with a 21.8° tilt boundary of pentagons and heptagons, with B–B bonds.", "series": ["Metals through monolayer h-BN with a 21.8° tilt boundary of pentagons and heptagons, with B–B bonds (the metal changes)", "Cu through openings in monolayer h-BN (the opening changes)"], "method": "Plane-wave PAW DFT in our DFT code, with a smooth cutoff about 510 eV, Gaussian smearing of 0.01 eV, a dipole correction and a search for lower electronic states at each minimum and top. Structures, and every value that names no other method, are from r²SCAN+rVV10 on Γ alone, at its own lattice constant. The values of HSE06+rVV10, rev-vdW-DF2, RPBE are single points at those structures, and not their own minima or saddles. HSE06's rVV10 has our DFT code's own fitted damping. RPBE has no dispersion. The periodic cell is neutral, with one guest, and the sheet free-standing, with no substrate, metal film or field. Energies are static, with no zero-point or thermal terms, and with collinear spin and no spin–orbit coupling.", "search": "The learned potential PET-MAD-S 1.6 proposed the structures: it dropped the atom on up to ten spots of each face (or of one, where they're alike) and put it at 16 random places in the sheet, all within 2.3 Å of the defect's middle, and relaxed 9 ways through, of which 1 had its minima relaxed in DFT. The minima and tops given here were then relaxed in r²SCAN+rVV10, with every atom free and the cell fixed, the tops by a climbing elastic band. The atom was also dropped into the widest channel in r²SCAN+rVV10 itself. The path is the lowest over all those hops, which may be joined through copies by symmetry. Hops that looked far lower than the highest weren't climbed. No path was tried on which the atom stays behind in place of one of the sheet's, so a lower route may exist.", "lab_check": "The barriers are unchecked, as we found no measured one for a metal's passage through a known opening. Against related measurements, mostly on supported sheets or bulk crystals, r²SCAN+rVV10 missed two of our marks. Taking a top under the free atom's energy plus 0.3 eV as passable, it gave 4 of 5 reported outcomes (3 of them inferred with DFT's help), but not the only one that was blocked, Au at bilayer silica. For K on graphene it gave a binding 46% (0.46 eV) stronger, and a height just over 7% lower, than those on graphite, against marks of 25% and 7%. It met our marks on 6 bond lengths in graphene's holes (1.2% off on average; 4 are EXAFS fits of N-doped carbon powders) and on adatoms' sites and magnetism (5 of 6 right, but not Co's site).", "known_errors": "The search can miss a lower path or minimum. A second one, with other random starts and twice the effort, moved 5 of 58 random cases' barriers by over 0.1 eV: one down by 0.4 eV (53%), and four up by 8 to 14%. Another learned potential led DFT to a barrier over 0.1 eV lower in 2 of 27 (by 4 to 5%), and to such a deeper minimum in 1 of 28 (by 7% of its binding). Cells about twice as large moved 10 barriers by 0.05 eV on average (1.5% of their mean, but 45% of the smallest), and their binding energies by up to 7%, though the cases that depend most on the k-mesh weren't among them. In 4 cases VASP, on the same structures, differed by up to 0.02 eV in the barrier (at most 8%) and up to 0.13 eV in the binding energy (29% of that one).", "definitions": "A minimum counts if the guest has pulled none of the sheet's atoms from its place and lies within 3.1 Å of the defect's axis, or else only where no other was found. A landing is the lowest such one that an atom dropped from that side relaxed into, which can lie within the sheet, or at which the proposed paths stopped at over 0.5 Å from the middle on that side, if the way from there has the same top. A barrier is the path's top over that landing, so it leaves out the energy to get away again afterwards. The binding energy is the free atom's and the empty sheet's, less that of the deepest minimum that counts, which needn't lie on the path. A height is over the sheet's middle plane, as that lies about the atom. The solid metal is fcc Cu.", "empty_sheet": {"cell": "B48N48", "unstrained_lattice_constant_A": 2.499, "faces_are_alike": false, "widest_straight_channel_radius_to_the_nuclei_A": 1.59, "buckling_A": 2.13, "cell_moment_muB": {"r²SCAN+rVV10": 0.0, "HSE06+rVV10": 0.0, "rev-vdW-DF2": 0.0, "RPBE": 0.0}, "highest_filled_and_lowest_empty_level_from_the_upper_vacuum_eV": {"r²SCAN+rVV10": [-5.38, -2.05], "HSE06+rVV10": [-5.95, -1.81]}, "about": "The cell holds two opposed boundaries, 9.7 Å apart, and its sides were relaxed before the guest came. The second has the other element's like bonds, and the levels can be its."}, "free_atom_moment_muB": {"r²SCAN+rVV10": 1.0, "HSE06+rVV10": 1.0, "rev-vdW-DF2": 1.0, "RPBE": 1.0}, "energies": {"barrier_from_above_eV": {"r²SCAN+rVV10": 3.19, "HSE06+rVV10": 3.69, "rev-vdW-DF2": 3.36, "RPBE": 3.29}, "barrier_from_below_eV": {"r²SCAN+rVV10": 2.79, "HSE06+rVV10": 3.35, "rev-vdW-DF2": 2.91, "RPBE": 2.72}, "binding_energy_eV": {"r²SCAN+rVV10": 1.2, "HSE06+rVV10": 0.8, "rev-vdW-DF2": 1.04, "RPBE": 0.66}, "top_over_the_free_atom_eV": {"r²SCAN+rVV10": 1.99, "HSE06+rVV10": 2.89, "rev-vdW-DF2": 2.32, "RPBE": 2.62}, "deepest_minimum_over_the_solid_metal_eV": {"r²SCAN+rVV10": 2.94}, "top_over_the_solid_metal_eV": {"r²SCAN+rVV10": 6.13}, "deepest_minimum_over_an_adatom_on_the_perfect_sheet_eV": {"r²SCAN+rVV10": -0.62, "HSE06+rVV10": -0.54, "rev-vdW-DF2": -0.69, "RPBE": -0.78}, "top_over_an_adatom_on_the_perfect_sheet_eV": {"r²SCAN+rVV10": 2.57, "HSE06+rVV10": 3.15, "rev-vdW-DF2": 2.67, "RPBE": 2.51}}, "agreement": {"barrier_from_above": "The 4 functionals span 0.50 eV (16% of r²SCAN+rVV10's value), and agree on the sign.", "binding_energy": "The 4 functionals span 0.54 eV (45% of r²SCAN+rVV10's value), and agree on the sign.", "top_over_the_free_atom": "The 4 functionals span 0.90 eV (45% of r²SCAN+rVV10's value), and agree on the sign."}, "rates": {"about": "log₁₀ of the passages a second of an atom at the upper landing, by Arrhenius's law with an assumed, and not calculated, attempt frequency of 10¹³ per second. It leaves out getting away on the far side, and the atom's leaving by easier ways.", "at_100_C": {"r²SCAN+rVV10": -30.1, "HSE06+rVV10": -36.8, "rev-vdW-DF2": -32.4, "RPBE": -31.4, "spread_in_decades": 6.8}, "at_400_C": {"r²SCAN+rVV10": -10.9, "HSE06+rVV10": -14.6, "rev-vdW-DF2": -12.2, "RPBE": -11.6, "spread_in_decades": 3.7}}, "landing_from_above": {"height_A": 2.11, "nearest_neighbours_A": {"B": [2.09, 2.09]}, "guest_hirshfeld_moment_muB": 0.56, "guest_bader_charge_e": 0.03, "largest_move_of_a_sheet_atom_A": 0.19, "cell_moment_muB": {"r²SCAN+rVV10": 1.0, "HSE06+rVV10": 1.0, "rev-vdW-DF2": 1.0, "RPBE": 1.0}, "highest_filled_and_lowest_empty_level_from_the_upper_vacuum_eV": {"r²SCAN+rVV10": [-4.41, -3.28], "HSE06+rVV10": [-4.42, -2.96]}}, "landing_from_below": {"height_A": -1.94, "nearest_neighbours_A": {"B": [2.22, 2.22]}, "guest_hirshfeld_moment_muB": 0.67, "guest_bader_charge_e": 0.09, "largest_move_of_a_sheet_atom_A": 0.09, "cell_moment_muB": {"r²SCAN+rVV10": 1.0, "HSE06+rVV10": 1.0, "rev-vdW-DF2": 1.0, "RPBE": 1.0}, "highest_filled_and_lowest_empty_level_from_the_upper_vacuum_eV": {"r²SCAN+rVV10": [-4.39, -3.24], "HSE06+rVV10": [-4.37, -2.92]}}, "top_of_the_path": {"height_A": 0.05, "nearest_neighbours_A": {"N": [1.79], "B": [1.9, 1.94, 1.96, 2.21]}, "guest_hirshfeld_moment_muB": 0.24, "guest_bader_charge_e": 0.31, "sheet_bonds_opened": ["B–N from 1.52 to 2.85 Å"], "largest_move_of_a_sheet_atom_A": 1.3, "cell_moment_muB": {"r²SCAN+rVV10": 1.0, "HSE06+rVV10": 1.0, "rev-vdW-DF2": 1.0, "RPBE": 1.0}, "highest_filled_and_lowest_empty_level_from_the_upper_vacuum_eV": {"r²SCAN+rVV10": [-3.73, -2.85], "HSE06+rVV10": [-4.16, -2.59]}, "energy_of_bending_the_sheet_alone_eV": 5.78}, "path": {"about": "From above to below, in r²SCAN+rVV10. Energies count from the landing from above, and the images' include the smearing's entropy.", "steps": [{"minimum_eV": 0.0, "height_A": 2.11, "nearest_neighbours_A": {"B": [2.09, 2.09]}}, {"hop": "climbed", "top_eV": 3.19, "images_height_A": [2.11, 1.9, 1.86, 1.23, 0.05, -0.97, -1.54, -1.78, -1.94], "images_eV": [0.0, 0.23, 1.12, 2.24, 3.19, 2.45, 1.19, 0.55, 0.4], "images_cell_moment_muB": [1.0, 1.0, 1.0, 1.0, 1.0, 1.0, 1.0, 1.0, 1.0]}, {"minimum_eV": 0.4, "height_A": -1.94, "nearest_neighbours_A": {"B": [2.22, 2.22]}}], "crosses_this_far_from_the_axis_A": 0.3}, "structures": {"about": "Cartesian positions in Å, from r²SCAN+rVV10, of the guest and of 24 of the sheet's atoms about its way.", "cell": [[13.252, 0.0, 0.0], [0.0, 19.331, 0.0], [0.0, 0.0, 14.0]], "empty": ["N 2.84 1.18 1.08", "B 0.93 -3.14 0.40", "B 1.44 0.83 1.02", "B 1.44 -0.83 1.02", "N 0.45 -1.79 0.70", "B 3.67 0.00 1.03", "N 2.84 -1.18 1.08", "N 2.35 -3.44 0.35", "B 3.33 -2.42 0.64", "B -0.96 -1.41 0.66", "N -3.78 -1.18 1.08", "B -3.30 -2.42 0.64", "N -1.87 -2.55 0.48", "B -2.95 0.00 1.03", "N -1.51 0.00 0.80", "N -3.78 1.18 1.08", "B -3.30 2.42 0.64", "N 0.00 -4.20 0.11", "B -1.41 -3.88 0.17", "N -1.87 2.55 0.48", "B -1.41 3.88 0.17", "N 0.45 1.79 0.70", "B -0.96 1.41 0.66", "B 0.93 3.14 0.40"], "landing_from_above": ["Cu 0.79 0.00 2.99", "N 2.85 1.18 1.15", "B 0.93 -3.12 0.35", "B 1.44 0.87 1.21", "B 1.44 -0.87 1.20", "N 0.45 -1.78 0.70", "B 3.68 0.00 1.08", "N 2.85 -1.18 1.14", "N 2.35 -3.42 0.31", "B 3.33 -2.40 0.63", "B -0.96 -1.40 0.66", "N -3.78 -1.18 1.10", "B -3.30 -2.41 0.63", "N -1.87 -2.54 0.45", "B -2.95 0.00 1.05", "N -1.51 0.00 0.82", "N -3.78 1.18 1.10", "B -3.30 2.41 0.64", "N 0.00 -4.17 0.05", "B -1.41 -3.87 0.13", "N -1.87 2.54 0.46", "B -1.41 3.87 0.14", "N 0.45 1.78 0.70", "B -0.96 1.40 0.66", "B 0.93 3.12 0.36"], "landing_from_below": ["Cu 1.16 -0.01 -1.10", "N 2.85 1.18 1.06", "B 0.93 -3.16 0.44", "B 1.45 0.83 0.93", "B 1.45 -0.83 0.95", "N 0.44 -1.81 0.71", "B 3.68 0.00 1.02", "N 2.85 -1.17 1.08", "N 2.35 -3.45 0.39", "B 3.33 -2.42 0.67", "B -0.97 -1.41 0.68", "N -3.78 -1.17 1.09", "B -3.30 -2.42 0.66", "N -1.87 -2.56 0.50", "B -2.95 0.00 1.02", "N -1.51 0.00 0.80", "N -3.78 1.18 1.07", "B -3.30 2.42 0.64", "N 0.00 -4.21 0.15", "B -1.41 -3.90 0.20", "N -1.87 2.56 0.48", "B -1.41 3.89 0.17", "N 0.44 1.81 0.69", "B -0.97 1.42 0.66", "B 0.93 3.16 0.41"], "top_of_the_path": ["Cu -0.21 -0.15 1.35", "N 2.79 1.16 1.07", "B 1.08 -3.51 0.93", "B 1.40 0.97 1.36", "B 1.48 -1.09 1.39", "N 0.64 -2.30 1.55", "B 3.64 -0.02 0.96", "N 2.87 -1.23 1.12", "N 2.47 -3.62 0.59", "B 3.39 -2.50 0.73", "B -0.73 -1.98 1.31", "N -3.70 -1.10 1.25", "B -3.23 -2.44 0.97", "N -1.81 -2.84 1.04", "B -3.02 0.22 1.51", "N -1.72 0.63 1.91", "N -3.92 1.32 1.22", "B -3.41 2.59 0.86", "N 0.07 -4.45 0.53", "B -1.35 -4.14 0.60", "N -1.99 2.89 0.93", "B -1.48 4.09 0.37", "N 0.39 2.05 1.27", "B -1.13 1.86 1.44", "B 0.88 3.30 0.67"]}, "run_times": ["relaxation with r²SCAN+rVV10 in our DFT code (2 atoms): 4 s on 8 vCPUs (AMD EPYC).", "starting structures, relaxed by the learned potential PET-MAD-S 1.6 (96 atoms): 117 s on 4 vCPUs (AMD EPYC).", "relaxation with r²SCAN+rVV10 in our DFT code (96 atoms): 33 s on 16 vCPUs (AMD EPYC).", "r²SCAN+rVV10 relaxations in our DFT code, with searches for lower electronic states, 10 runs (96 to 97 atoms): 25 to 103 s each on 16 vCPUs (AMD EPYC).", "a search for resting places and paths, by the learned potential PET-MAD-S 1.6 (97 atoms): 480 s on 8 vCPUs (AMD EPYC).", "r²SCAN+rVV10 climbing elastic band in our DFT code, with a search for lower electronic states at its top (97 atoms): 801 s on 16 vCPUs (AMD EPYC).", "single points in our DFT code, with searches for lower electronic states, by r²SCAN+rVV10, rev-vdW-DF2, RPBE, 5 runs (1 to 97 atoms): 37 to 169 s each on 16 vCPUs (AMD EPYC).", "HSE06+rVV10 single point in our DFT code, started from r²SCAN+rVV10's, with searches for lower electronic states, 5 runs (1 to 97 atoms): 18 to 37 s each on one H200.", "single points in our DFT code, with searches for lower electronic states, by r²SCAN+rVV10 (96 atoms): 82 s on 16 vCPUs (AMD EPYC).", "r²SCAN+rVV10 relaxation of the solid metal in our DFT code (1 atoms): 9 s on 8 vCPUs (AMD EPYC)."]}